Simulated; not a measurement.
{"material": "amorphous Hf₄₈Y₂₀Al₁₇La₁₅ oxynitride with 50% N", "nominal_atomic_percent": {"Al": 7.11, "Hf": 20.07, "La": 6.27, "N": 29.1, "O": 29.1, "Y": 8.36}, "how_its_cells_were_made": "The learned potential PET-MAD-S 1.6 cooled 6 melts of about 99 atoms (starting temperature 4500 K) at 98 to 300 K/ps, with its pressure corrected to DFT's, to 45% of their starting temperature, and then to 300 K in a few ps. VASP, in r²SCAN+rVV10 without spin, then relaxed each glass's atoms and volume at 0 K. Springs kept the hot anions from pairing. So fast a quench leaves more disorder than a real glass has, and the composition may really crystallise or unmix.", "cell": "Number 5 of 6. One cell's values scatter about the glass's.", "atoms_in_the_cell": {"Al": 7, "Hf": 19, "La": 6, "N": 28, "O": 29, "Y": 9}, "structure": {"method": "A learned potential's quench, last relaxed in r²SCAN+rVV10 by our DFT code.", "cubic_cell_side_angstrom": 11.189, "positions_angstrom": {"Al": [[3.07, 4.15, 1.75], [8.35, 3.75, 7.16], [5.8, 2.18, 0.98], [0.48, 7.74, 5.1], [4.95, 10.63, 0.1], [1.26, 2.51, 5.44], [1.34, 7.14, 2.05]], "Hf": [[5.66, 5.97, 8.03], [0.58, 7.27, 8.38], [9.79, 1.31, 6.31], [7.34, 1.15, 9.1], [5.28, 4.32, 10.54], [4.1, 1.84, 3.93], [1.2, 10.25, 0.46], [9.55, 0.02, 0.88], [9.79, 7.72, 0.02], [10.83, 4.9, 6.13], [9.92, 10.38, 9.05], [6.53, 9.26, 8.49], [4.41, 0.44, 8.14], [6.47, 7.28, 10.94], [6.59, 0.11, 5.86], [0.43, 5.08, 0.19], [10.23, 10.94, 3.61], [1.34, 0.76, 8.21], [7.25, 0.1, 2.98]], "La": [[1.8, 10.54, 5.26], [10.73, 3.05, 2.82], [3.03, 5.78, 4.68], [9.18, 9.08, 6.21], [9.03, 7.13, 3.22], [7.12, 4.08, 4.16]], "N": [[8.01, 10.57, 7.89], [6.99, 5.55, 9.82], [8.67, 2.19, 7.93], [0.61, 0.61, 10.02], [8.6, 0.18, 5.06], [5.98, 1.6, 4.48], [10.21, 6.72, 5.59], [4.26, 4.85, 8.94], [5.77, 0.4, 1.51], [10.85, 11.03, 7.29], [8.72, 9.93, 2.28], [5.24, 9.86, 6.93], [10.55, 9.58, 10.98], [4.17, 3.08, 0.67], [10.13, 8.43, 8.21], [0.24, 0.13, 1.83], [6.28, 9.91, 4.2], [10.11, 3.7, 0.38], [0.12, 1.25, 4.71], [1.02, 4.18, 4.8], [10.7, 6.36, 9.95], [3.05, 1.8, 8.85], [2.31, 5.78, 1.21], [5.15, 7.73, 9.24], [5.62, 10.91, 9.62], [11.03, 9.35, 4.52], [10.82, 6.79, 1.49], [8.92, 0.71, 10.26]], "O": [[4.42, 6.65, 6.52], [8.94, 4.74, 2.9], [9.23, 3.48, 5.58], [0.64, 2.52, 7.21], [5.09, 5.98, 0.52], [6.54, 2.6, 10.52], [2.92, 1.88, 5.58], [5.91, 1.43, 7.37], [1.13, 5.54, 7.42], [1.63, 8.08, 6.42], [7.96, 8.33, 9.96], [1.2, 3.77, 9.96], [7.2, 7.64, 7.22], [1.53, 3.24, 1.58], [2.66, 10.54, 7.58], [8.08, 6.84, 1.0], [6.98, 4.78, 6.9], [9.69, 4.65, 7.92], [5.08, 8.87, 0.65], [3.18, 10.99, 0.23], [6.7, 3.37, 1.93], [2.14, 8.61, 1.37], [3.3, 0.04, 3.57], [4.08, 7.86, 3.98], [1.4, 7.07, 3.79], [7.01, 6.43, 4.17], [3.84, 3.86, 3.4], [2.13, 8.01, 9.37], [8.96, 1.37, 2.44]], "Y": [[5.86, 7.95, 5.23], [4.39, 9.55, 2.73], [8.71, 6.51, 8.48], [2.43, 3.87, 8.22], [8.17, 4.54, 0.81], [2.35, 1.95, 11.06], [10.28, 2.65, 9.61], [3.42, 7.36, 11.07], [3.5, 8.43, 7.65]]}}, "density": {"method": "The volume that VASP's r²SCAN+rVV10 gave after the learned potential's quench.", "known_error": "It was 4% from the measured density (root mean square) in 45 oxide glasses and dense films.", "g_per_cm3": 7.2}, "thermal_conductivity": {"method": "Calculated by the harmonic theory of Allen and Feldman, in r²SCAN+rVV10 without spin, by our plane-wave PAW DFT code. That relaxed the cell's atoms again at its volume, to 0.003 eV/Å, and found its force constants by perturbation theory, at 500 eV and Γ. They were interpolated to 4×4×4 wavevectors, with the long-ranged forces of the Born charges. A mode's diffusivity sums its couplings to the others by the heat flux, and we gave that sum's delta function a Gaussian's standard deviation of 1.1 meV, which is four spacings of the lower half of the modes. The modes have Bose–Einstein statistics, and the structure is frozen at every temperature. Anharmonicity, the long free paths of sound waves, any electrons' heat and a film's interfaces are left out.", "known_error": "It usually reads low, and it failed its check on films. For about 55 bulk oxide glasses at room temperature, it gave a median 0.8 of the measured value, and 0.65 to 1.1 for eight in ten. About a quarter of those were measured as diffusivities, which we multiplied by our own heat capacities. For 19 oxide and nitride films the median was 0.8 too, but that range was 0.5 to 1.6, and it predicted the changes between one laboratory's films no better than assuming none. In–Zn and In–Ga–Zn oxides read 0.45 to 0.75, and no oxide of Hf or Zr could be checked. Other temperatures are nearly unchecked, and the cold values can be much lower still, as Si₃N₄'s was at 100 K.", "at_300_k_w_per_m_k": 0.691, "along_x_y_and_z_at_300_k_w_per_m_k": [0.732, 0.667, 0.674], "by_temperature_w_per_m_k": {"100 K": 0.347, "150 K": 0.474, "200 K": 0.571, "250 K": 0.641, "300 K": 0.691, "400 K": 0.754, "500 K": 0.788, "600 K": 0.809}}, "dielectric_response": {"method": "Perturbation theory in r²SCAN+rVV10 by our DFT code, on a shifted 2×2×2 mesh, with the ions' part from the harmonic modes at Γ. One soft mode can dominate that part in a cell.", "known_error": "These weren't themselves checked against measurements. In 356 oxide cells both constants were a median 2% above those of a method in VASP, whose static constant erred by about 25% against measured oxides. That one was 1.6 to 1.8 times too high for five of nine films with much La or Zr, and only 0.4 to 0.6 of the four highest measured constants, those of Nb₂O₅, SrTa₂O₆, LaLuO₃ and a bismuth borate.", "electronic_dielectric_constant": 5.2, "static_dielectric_constant": 20.0, "mean_born_charges_e": {"Al": 2.72, "Hf": 4.39, "La": 4.22, "N": -3.12, "O": -2.55, "Y": 3.75}}, "notes_on_the_results": {"remarks": ["1 of the 6 melts showed Bragg peaks at first, and ended amorphous only when cooled again, faster."]}, "run_times": ["r²SCAN+rVV10 relaxation, perturbation theory with a field and Allen–Feldman sums in our DFT code (98 atoms): 774 s on 16 vCPUs (AMD EPYC)."]}